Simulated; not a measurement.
{"formula": "C15H18N2O5", "space_group": "P-1", "property": "relaxed structure and formation energy", "method": {"name": "r²SCAN+rVV10", "program": "dft", "known_error": "On molecular and organic crystals with hydrogen in our tests, none with a Hubbard U, it put 14 formation energies 0.1 eV per atom below their measured enthalpies, and made volumes 5% too small, on average. Its competing phases and elements may have used any of our builds. Put on one zero, their energies agreed within 0.13 meV per atom in nine of ten, but about one magnetic run in fifty ended in another state."}, "notes": ["The hull is built from a list of measured and predicted phases of these elements, in the same method. Most of those were relaxed by a learned potential and then loosely by DFT, which in a few left the potential's cell as it was.", "The formation energy leaves out zero-point energy, which matters with so much hydrogen, and in our tests those of compounds rich in N–H bonds lay 0.06 to 0.19 eV per atom below their measured enthalpies.", "The cohesive energy is relative to free atoms, and not to free molecules.", "An organic compound can lie far above the hull and still keep, since its bonds change only over high barriers.", "The groups are judged by their atoms' distances, and leave out bonds to metals.", "A label such as C1 counts that element's sites, in the structure's order.", "The formation energy is relative to graphite, H₂ molecules, O₂ molecules and N₂ molecules.", "Our list of phases has no other structure of this formula, so none was compared.", "In a crystal of molecules, the gap in r²SCAN+rVV10 was typically 35 to 45% narrower than by G₀W₀ in our tests."], "structure": {"cell": {"a": 6.66, "b": 10.623, "c": 11.306, "alpha": 115.27, "beta": 101.11, "gamma": 97.89}, "sites": [["C", "2i", 0.1649, 0.2902, 0.0193], ["C", "2i", 0.2049, 0.0716, 0.2501], ["C", "2i", 0.1975, 0.6778, 0.5864], ["C", "2i", 0.2094, -0.0008, 0.3269], ["C", "2i", 0.2267, 0.8118, 0.5907], ["C", "2i", 0.2319, 0.6768, 0.7109], ["C", "2i", 0.2407, 0.3021, 0.2362], ["C", "2i", 0.2538, 0.2214, 0.3144], ["C", "2i", 0.2621, 0.0746, 0.4694], ["C", "2i", 0.2612, 0.9971, 0.5489], ["C", "2i", 0.2879, 0.9419, 0.7134], ["C", "2i", 0.2905, 0.8053, 0.8342], ["C", "2i", 0.3108, 0.2975, 0.4567], ["C", "2i", 0.3146, 0.2252, 0.5334], ["C", "2i", 0.3189, 0.9389, 0.8378], ["H", "2i", 0.039, 0.4099, 0.812], ["H", "2i", 0.0203, 0.328, 0.0194], ["H", "2i", 0.1568, 0.2107, 0.917], ["H", "2i", 0.168, 0.5531, 0.2448], ["H", "2i", 0.1545, 0.5796, 0.4908], ["H", "2i", 0.1613, 0.0122, 0.1399], ["H", "2i", 0.1712, 0.7782, 0.3876], ["H", "2i", 0.1699, 0.8829, 0.2749], ["H", "2i", 0.216, 0.5758, 0.7145], ["H", "2i", 0.3007, 0.3807, 0.058], ["H", "2i", 0.3147, 0.7989, 0.9291], ["H", "2i", 0.3104, 0.6742, 0.1596], ["H", "2i", 0.3525, 0.4138, 0.5065], ["H", "2i", 0.3566, 0.2854, 0.6434], ["H", "2i", 0.3474, 0.5631, 0.9535], ["H", "2i", 0.3629, 0.0369, 0.9337], ["H", "2i", 0.3949, 0.4163, 0.867], ["H", "2i", 0.4743, 0.2131, 0.8054], ["O", "2i", 0.1167, 0.6275, 0.2273], ["O", "2i", 0.1857, 0.218, 0.1015], ["O", "2i", 0.2744, 0.4332, 0.2886], ["O", "2i", 0.297, 0.477, 0.8647], ["O", "2i", 0.4285, 0.6919, 0.1239], ["N", "2i", 0.2101, 0.851, 0.4894], ["N", "2i", 0.3083, 0.0556, 0.6843]], "relaxed_in": "r²SCAN+rVV10", "before_relaxation": {"source": "a measured one from the Crystallography Open Database", "space_group": "P-1", "cell": {"a": 6.831, "b": 10.816, "c": 11.525, "alpha": 114.72, "beta": 101.72, "gamma": 97.62}, "sites": [["C", "2i", 0.168, 0.2874, 0.0261], ["C", "2i", 0.2051, 0.0731, 0.2558], ["C", "2i", 0.2054, 0.6844, 0.5914], ["C", "2i", 0.2105, 0.0013, 0.3318], ["C", "2i", 0.2319, 0.8157, 0.5939], ["C", "2i", 0.2382, 0.6836, 0.7138], ["C", "2i", 0.2386, 0.2999, 0.2405], ["C", "2i", 0.2508, 0.2197, 0.3187], ["C", "2i", 0.2603, 0.0742, 0.4711], ["C", "2i", 0.262, 0.9972, 0.5509], ["C", "2i", 0.2895, 0.9423, 0.7128], ["C", "2i", 0.2936, 0.8095, 0.834], ["C", "2i", 0.3042, 0.2932, 0.4577], ["C", "2i", 0.3085, 0.2216, 0.5336], ["C", "2i", 0.3201, 0.9398, 0.8357], ["H", "2i", 0.023, 0.4011, 0.8003], ["H", "2i", 0.0512, 0.3278, 0.0318], ["H", "2i", 0.1496, 0.221, 0.9353], ["H", "2i", 0.167, 0.5643, 0.2494], ["H", "2i", 0.1677, 0.6017, 0.5118], ["H", "2i", 0.1711, 0.0237, 0.1634], ["H", "2i", 0.1803, 0.7983, 0.4088], ["H", "2i", 0.1807, 0.9038, 0.2896], ["H", "2i", 0.2235, 0.5983, 0.7167], ["H", "2i", 0.2908, 0.3603, 0.0564], ["H", "2i", 0.3128, 0.8051, 0.9142], ["H", "2i", 0.33, 0.6812, 0.1603], ["H", "2i", 0.3372, 0.3908, 0.4997], ["H", "2i", 0.3433, 0.2714, 0.626], ["H", "2i", 0.345, 0.55, 0.946], ["H", "2i", 0.3569, 0.0223, 0.9155], ["H", "2i", 0.378, 0.424, 0.8645], ["H", "2i", 0.497, 0.223, 0.8151], ["O", "2i", 0.1235, 0.6299, 0.2339], ["O", "2i", 0.1869, 0.217, 0.1088], ["O", "2i", 0.2702, 0.4274, 0.2909], ["O", "2i", 0.2875, 0.4759, 0.8672], ["O", "2i", 0.4294, 0.6912, 0.1257], ["N", "2i", 0.2146, 0.8542, 0.4928], ["N", "2i", 0.3079, 0.0553, 0.6834]]}}, "values": {"formation_energy_eV_per_atom": -0.354, "energy_above_hull_meV_per_atom": 139, "cohesive_energy_eV_per_atom": 4.89, "band_gap_eV": 2.73, "gap_is_direct": false, "least_direct_gap_eV": 2.79, "density_g_per_cm3": 1.48, "volume_Å3_per_atom": 8.6, "magnetic_order": "none", "covalent_groups_of_non_metals_per_formula_unit": {"C15H12N2O2": 1, "H2O": 3}, "dimensions_of_bonding": 0, "is_polar": false, "nearest_neighbours_Å": {"H–O": 0.98, "H–N": 1.03, "C–H": 1.08, "C–O": 1.22, "C–N": 1.33, "C–C": 1.38}, "neighbours": {"C1": "3 H at 1.09 Å and 1 O at 1.44 Å", "C2, C3, C4, C6, C12, C13, C14 and C15": "1 H at 1.08 to 1.09 Å and 2 C at 1.38 to 1.41 Å (C–C–C 116 to 122°)", "C5 and C11": "1 N at 1.37 to 1.38 Å and 2 C at 1.39 to 1.41 Å", "C7": "2 O at 1.22 and 1.34 Å (123° apart) and 1 C at 1.47 Å", "C8 and C9": "3 C at 1.40 to 1.47 Å", "C10": "2 N at 1.33 and 1.36 Å and 1 C at 1.46 Å", "H1, H4, H12 and H15": "1 O at 0.98 to 0.99 Å, facing 1 O at 1.65 to 1.74 Å (O–H···O 169 to 175°)", "H2, H3, H5, H6, H8, H9, H10, H11, H13, H14 and H16": "1 C at 1.08 to 1.09 Å", "H7": "1 N at 1.03 Å, facing 1 O at 1.76 Å (N–H···O 167°)", "H17": "1 O at 0.98 Å, facing 1 O at 1.77 Å (O–H···O 178°)", "H18": "1 O at 1.00 Å, facing 1 N at 1.69 Å (O–H···N 178°)", "O1, O4 and O5": "2 H at 0.98 to 1.00 Å (106 to 107° apart)", "O2": "2 C at 1.34 and 1.44 Å (116° apart)", "O3": "1 C at 1.22 Å", "N1": "1 H at 1.03 Å and 2 C at 1.36 and 1.37 Å (C–N–C 108°)", "N2": "2 C at 1.33 and 1.38 Å (106° apart)"}, "lowest_mixture_of_other_formulas": [{"formula": "C", "share_of_atoms": 0.362}, {"formula": "NH3·H2O", "space_group": "Pbca", "share_of_atoms": 0.35, "formation_energy_eV_per_atom": -0.675}, {"formula": "H2O", "space_group": "R-3", "share_of_atoms": 0.225, "formation_energy_eV_per_atom": -1.067, "structure_is_from": "the Materials Project"}, {"formula": "CH4", "space_group": "I-43m", "share_of_atoms": 0.062, "formation_energy_eV_per_atom": -0.258, "structure_is_from": "the Materials Project"}], "energy_above_that_mixture_meV_per_atom": 139}, "measured": ["Measured at an unlisted temperature: a = 6.831 Å, b = 10.816 Å, c = 11.525 Å, α = 114.72°, β = 101.72° and γ = 97.62° (Gupta and Mandal, Acta Crystallographica E, 2010; COD 2227400). The relaxed volume is 6.3% smaller. In the measured cell, the relaxed fractional coordinates put every atom but H within 0.10 Å of its measured place, and every H within 0.25 Å. A measured place of H is often rough, above all where it was found with X-rays, which hardly see H and put it too near the atom that it is bonded to."], "notes_on_the_results": {"notes": ["DFT reaches this structure both by itself and after a learned potential has taken the relaxation's first steps. No distortion of lower symmetry was looked for, except any that an order of spins or orbitals brings, so the crystal may be unstable against one.", "Its volume ends 6% smaller than in the measured structure from which it began. The calculation leaves out thermal and zero-point expansion.", "The strongest bonds, judged by their lengths, form separate C₁₅H₁₂O₂N₂ and H₂O groups, and the shortest contact between those is H–O at 1.65 Å. That joins two of one kind of part, and not parts of different kinds. Between atoms other than H it is O–O at 2.64 Å.", "No moments survive from a start with parallel spins.", "The band gap is indirect, from the zone-boundary point k = (0, 0.5, 0) to the zone-boundary point k = (0.5, 0, −0.5). The least direct gap lies at a point near k = (0.19, 0.25, 0.08). Here k is in the reciprocal axes of the conventional cell."]}, "run_times": {"relaxation_and_ground_state": ["The learned potential PET-MAD, first guess at the structure, which DFT may not use (80 atoms): 60 s on 4 vCPUs (AMD EPYC).", "r²SCAN+rVV10 single point, 2 runs (80 atoms, 16 k-points, spin-polarised): 18 to 21 s each on 16 vCPUs (AMD EPYC).", "r²SCAN+rVV10 relaxation, 4 runs (80 atoms): from 13 s (16 k-points, 2 steps) to 56 s (16 k-points, 14 steps) on 16 vCPUs (AMD EPYC), summing to 2.3 min.", "r²SCAN+rVV10 single point with band energies, 2 runs (80 atoms, 16 k-points): 23 s (bands at 47 k-points) and 25 s (bands at 53 k-points) on 16 vCPUs (AMD EPYC).", "Together these used 64 vCPU-minutes."]}}